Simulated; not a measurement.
{"formula": "Fe2Pd(P2O7)2", "space_group": "P2_1/c", "property": "dielectric response", "method": {"name": "r²SCAN+U (U = 2.5 eV on Fe) finite displacements for the vibrations and the Born charges, by forces and Berry phases, and HSE06 perturbation theory for the electronic permittivity, at 0 K, in its magnetic order and averaged over that order's domains", "program": "dft", "known_error": "In our tests of this method on magnetic insulators in which HSE06 gave a value, most of them with a U, the electronic permittivity was typically 5% from the measured one (12 crystals, whose mean errors reached 10%), and the static one typically 7% (15, many measured at room temperature, whose mean errors reached 21%)."}, "notes": ["Perturbation theory here doesn't take r²SCAN with spin, so the electronic permittivity is HSE06's, on the same structure.", "The indices and the reflectance, at normal incidence, hold well below the gap and above the vibrations, and the polarisability is by Clausius and Mossotti's relation. A single permittivity is a mean over directions, and the single index and the reflectance follow from the mean electronic permittivity. The principal indices are listed lowest first, and the birefringence is their spread.", "Tensors have x along a and y in the plane of a and b, and a Born tensor is that of the atom at its site's listed position, with a row for each direction of the field. An element's sites are numbered in the structure's order.", "The listed frequencies are harmonic, at Γ and transverse, with each degenerate set given once. Stability away from Γ wasn't calculated.", "The remaining notes are on the crystal's structure and ground state.", "In our tests on oxides, the gap in r²SCAN with a U missed measured ones by 0.5 eV on average, and was about as often too wide as too narrow.", "r²SCAN+U can choose the wrong magnetic order, or give one to a crystal that really has none."], "values": {"static_permittivity": 7.38, "electronic_permittivity": 3.07, "ionic_permittivity": 4.31, "refractive_index": 1.75, "principal_refractive_indices": [1.74, 1.742, 1.775], "birefringence": 0.035, "reflectance_below_the_gap": 0.075, "electronic_polarisability_Å3_per_formula_unit": 26.9, "static_permittivity_tensor": [[7.11, 0, -0.14], [0, 7.45, 0], [-0.14, 0, 7.58]], "electronic_permittivity_tensor": [[3.05, 0, -0.05], [0, 3.03, 0], [-0.05, 0, 3.13]], "born_charges_e": [{"site": "Fe", "mean": 4.14, "tensor": [[3.87, 0.25, -0.16], [-0.15, 4.45, 0.06], [-0.07, 0.46, 4.11]]}, {"site": "Pd", "mean": 1.58, "tensor": [[1.9, 0.69, -0.42], [0.66, 0.85, 0.29], [-0.33, 0.14, 1.98]]}, {"site": "P1", "mean": 4.21, "tensor": [[3.96, 0.4, 0.43], [0.35, 3.93, 0.17], [-0.74, -0.82, 4.73]]}, {"site": "P2", "mean": 4.23, "tensor": [[4.78, -0.46, 0.27], [0.2, 4.35, 0.02], [0.6, -0.38, 3.56]]}, {"site": "O1", "mean": -1.88, "tensor": [[-1.73, 1.08, -0.35], [1.07, -2.58, 0.56], [-0.03, 0.23, -1.33]]}, {"site": "O2", "mean": -1.81, "tensor": [[-1.33, -0.43, 0.14], [-0.46, -1.96, -0.52], [0.31, -0.72, -2.13]]}, {"site": "O3", "mean": -2.03, "tensor": [[-1.02, 0.05, 0.28], [0.01, -1.05, 0.15], [0.59, -0.1, -4.02]]}, {"site": "O4", "mean": -1.81, "tensor": [[-2.03, -0.6, -0.66], [-0.61, -1.14, -0.17], [-0.56, -0.29, -2.25]]}, {"site": "O5", "mean": -1.92, "tensor": [[-3.24, 0.11, 0.83], [0.01, -1.0, 0], [0.79, 0.11, -1.54]]}, {"site": "O6", "mean": -1.94, "tensor": [[-2.12, -1.13, -0.3], [-1.16, -2.64, -0.31], [-0.36, -0.31, -1.06]]}, {"site": "O7", "mean": -1.98, "tensor": [[-2.09, 1.32, -0.27], [1.1, -2.78, 0.15], [-0.36, 0.3, -1.06]]}], "infrared_active_frequencies_cm-1": [56, 58, 93, 96, 107, 128, 142, 154, 158, 166, 172, 176, 187, 202, 206, 221, 229, 234, 245, 255, 259, 276, 296, 307, 309, 338, 341, 353, 354, 383, 383, 407, 414, 441, 443, 472, 475, 511, 512, 551, 552, 572, 575, 611, 611, 644, 662, 727, 747, 913, 914, 964, 1000, 1013, 1019, 1090, 1090, 1122, 1134, 1148, 1159, 1192, 1248], "permittivity_that_each_adds": [0.0, 0.01, 0.01, 0.02, 0.0, 0.01, 0.01, 0.0, 0.04, 0.01, 0.02, 0.03, 0.09, 0.07, 0.03, 0.14, 0.45, 0.04, 0.02, 0.23, 0.6, 0.08, 0.06, 0.16, 0.4, 0.02, 0.0, 0.24, 0.0, 0.08, 0.07, 0.06, 0.04, 0.0, 0.15, 0.0, 0.02, 0.0, 0.0, 0.1, 0.0, 0.01, 0.02, 0.03, 0.02, 0.08, 0.0, 0.03, 0.0, 0.08, 0.02, 0.16, 0.01, 0.14, 0.04, 0.05, 0.0, 0.02, 0.18, 0.05, 0.0, 0.01, 0.07], "other_optical_frequencies_cm-1": [65, 68, 86, 91, 110, 121, 128, 130, 146, 162, 167, 176, 183, 203, 203, 233, 255, 259, 283, 287, 298, 310, 347, 352, 356, 360, 368, 368, 398, 405, 440, 441, 478, 480, 493, 504, 545, 546, 554, 558, 600, 600, 648, 653, 737, 747, 907, 909, 1001, 1006, 1011, 1015, 1087, 1088, 1127, 1137, 1148, 1150, 1186, 1304], "highest_polar_longitudinal_frequency_cm-1": 1311}, "structure": {"cell": {"a": 6.672, "b": 5.213, "c": 17.014, "beta": 110.92}, "sites": [["Fe", "4e", 0.2193, 0.2529, 0.3792], ["Pd", "2a", 0, 0, 0], ["P", "4e", 0.1134, 0.2455, 0.6685], ["P", "4e", 0.4494, 0.2253, 0.5939], ["O", "4e", 0.0185, 0.525, 0.8796], ["O", "4e", 0.0337, -0.0052, 0.1222], ["O", "4e", 0.1347, 0.228, 0.2585], ["O", "4e", 0.2622, 0.21, 0.0106], ["O", "4e", 0.3507, 0.2209, 0.6669], ["O", "4e", 0.3782, 0.5747, 0.3824], ["O", "4e", 0.4744, 0.0441, 0.4114]], "relaxed_in": "r²SCAN+U (U = 2.5 eV on Fe)", "starting_structure": "a guess, made by putting other elements into another crystal's structure, and relaxing or resizing it with learned potentials"}, "ground_state": {"method": "r²SCAN+U", "program": "dft", "energy_above_hull_meV_per_atom": 0, "magnetic_order": "antiferromagnetic"}, "notes_on_the_results": {"notes": ["Of the 4.31 that the ions add to the mean permittivity, 0.60 comes from the vibration at 259 cm⁻¹ (kinetic energy 56% Fe and 34% O), 0.45 from that at 229 cm⁻¹ (51% Fe, 34% O and 12% Pd) and 0.40 from that at 309 cm⁻¹ (52% Fe and 39% O). The lowest vibration that adds 0.1 or more is at 221 cm⁻¹ (63% O and 20% Fe), and adds 0.14. The polar vibrations' mean frequency, weighted by what each adds and taken over inverse squares, is 305 cm⁻¹. That leaves out those under 172 cm⁻¹, which together add only 0.10.", "The lowest optical vibration's kinetic energy is 39% O, 26% Pd, 21% P and 15% Fe, and the highest one's 62% O and 37% P.", "The structure's symmetry forbids piezoelectricity.", "For comparison, the crystal was relaxed again and calculated wholly in PBEsol, with a U of 3.5 eV on Fe. Its volume there is 0.5% larger. Its gap on the k-mesh is then 1.39 eV. That gives a mean electronic permittivity of 3.87 and a static one of 8.80, with the lowest vibration at 53 cm⁻¹. That relaxation, and any run in PBEsol with phonons or Berry phases, count in this record's times, but not in its values."]}, "run_times": {"this_property": ["r²SCAN+U finite-difference Γ-point phonons with their ground state (84 atoms, 16 k-points, spin-polarised): 4.9 h on 16 vCPUs (Intel Xeon).", "r²SCAN+U single point with Berry-phase polarisation, 127 runs (84 atoms, 30 k-points, spin-polarised): 1.8 to 8.8 min each on 16 vCPUs, summing to 8.4 h.", "HSE06 single point (84 atoms, 6 k-points, spin-polarised): 4.0 min on 16 vCPUs (Intel Xeon).", "HSE06 DFPT permittivity and Born charges with their ground state (84 atoms, 6 k-points, further k-points of its own for the field's response, spin-polarised): 37 min on 32 vCPUs (Intel Xeon).", "PBEsol+U single point, 2 runs (84 atoms, spin-polarised): 73 s (12 k-points) and 2.3 min (36 k-points) on 16 vCPUs (Intel Xeon).", "PBEsol+U relaxation (84 atoms, 12 k-points, spin-polarised, 7 steps): 70 s on 16 vCPUs (Intel Xeon).", "PBEsol+U single point with band energies, 2 runs (84 atoms, 36 k-points, spin-polarised): 3.9 min (bands at 36 k-points) and 4.6 min (bands at 35 k-points) on 16 vCPUs (Intel Xeon).", "PBEsol+U DFPT Γ-point phonons, permittivity and Born charges with their ground state (84 atoms, 24 k-points, further k-points of its own for the field's response, spin-polarised): 7.1 h on 16 vCPUs (Intel Xeon).", "Together these used 352 vCPU-hours."]}}